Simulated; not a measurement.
{"material": "amorphous Hf₂Si₂O₅N₂", "defect": "Se in place of O", "method": "These results are calculated by density functional theory, in the hybrid HSE06 unless a key names another functional. The film is modelled by 6 periodic cells, with no surface, which were chosen from 12 for a low energy, a wide gap and few dangling bonds. First the learned potential PET-MAD-S 1.6 quenched them from the melt at about 70 K/ps, with springs to keep hot anions from pairing. r²SCAN then aged each by keeping whichever of over 100 local disturbances lowered it, and r²SCAN+rVV10 relaxed it to zero stress. Plain r²SCAN then relaxed its atoms once more. Each site is a random O atom of a cell. The film only relaxes about the defect, and isn't melted or annealed with it, so an impurity that was there during growth may be bonded otherwise. Our plane-wave PAW DFT code relaxed each charge at fixed volume and spin, first in r²SCAN (500 eV) from distorted starts and from the neighbouring charges' structures, and then in HSE06 (450 eV) from the best of those, at Γ. Spin–orbit coupling and zero-point motion are left out. Charged cells have Kumagai and Oba's correction, and vertical levels that of Gake et al., both in our own code, with the film's dielectric constants from perturbation theory in r²SCAN, at Γ in one to three of its cells.", "known_error": "In our tests, mostly on vacancies, H and main-group guests in oxides and nitrides, a site's thermodynamic level in HSE06 moved by 0.05 eV in VASP at the same structures (root mean square), by 0.2 in a cell four times as large, and by 0.2 with 60% more starts, which moved a mean of six sites by 0.1. Most hardly moved, and a few by 1 eV or more. Those starts moved HSE06's vertical levels by 0.4 eV, and formation energies in both HSE06 and r²SCAN by 0.2, apart from two sites in Si₃N₄. Where we compared them, HSE06's gaps of such cells lay from about 1.5 eV under measured ones (SiO₂ and AlN) to about 1 over (Nb₂O₅), so whether a level near an edge is in a real film's gap isn't settled.", "check_against_measurements": "We found no measured level of an identified defect in an amorphous nitride. In HSE06, eleven vertical levels in amorphous oxides were 0.9 eV from measured absorption, photoemission and detrapping energies (root mean square), which misses our bar of 0.6, though an absorption also has the attraction that these leave out. The error in a change was 1.2 eV, against 2.1 for predicting none. HSE06's thermodynamic levels in two silicate glasses failed against redox potentials in melts: under 80% of pairs were in order, and changes were worse than predicting none. A melt compensates each charge and these cells don't, and the errors follow the defect's charge, by about 1 eV for each unit.", "definitions": "A level is the Fermi level at which two relaxed charges are equal in energy, whatever barrier lies between them. A vertical level keeps the atoms of its first charge, and has no attraction between electron and hole. Each method's edges are its own highest filled and lowest empty levels of the same cell with nothing added. They can be tail states, and they and the film's own traps can lie on the miscoordinated atoms that a fast quench leaves. U is the level at which a charge gains an electron less that at which it loses one. It is given only at sites where every carrier is on or beside the defect, so its mean needn't be the difference of the mean levels. A carrier counts as spread if under about half of it lies in a sphere of 15 atoms' volume. So small a cell can't hold a shallow, hydrogen-like state. A state with no unpaired electron is spin-restricted. Each method has its own state of each charge, which is the lowest that it found, except that one with a spread carrier has to be 0.7 eV lower to count, and one with a carrier trapped elsewhere 0.5 eV. Charges that weren't tried can be lower, as the film itself can trap further carriers. A bond is any contact within 0.45 Å of the covalent radii's sum that no third atom bridges at over 80°. Formation energies have the Fermi level at the method's own valence edge, and exchange atoms with trigonal Se and O₂ molecules. They leave out what the glass itself gained, where undoing the defect shows a gain. An atom's spin or share is that in its Voronoi cell.", "charges_tried": ["+2", "+1", "0", "−1"], "site": "4 of 6", "place_angstrom": [4.19, 7.27, 2.45], "bonds_of_the_O_that_was_there_in_r2scan": "Si at 1.68, Hf at 2.07, Hf at 2.24 Å", "the_host_cells_atoms_by_number_of_bonds_in_r2scan": {"Hf": {"5": 7, "6": 10, "7": 2, "9": 1}, "N": {"3": 12, "4": 8}, "O": {"2": 21, "3": 29}, "Si": {"4": 19, "5": 1}}, "structure_before_relaxing_made_from_the_r2scan_host": {"lattice_angstrom": [[10.876, -0.064, -0.208], [-0.064, 11.077, -0.252], [-0.207, -0.256, 11.695]], "positions_angstrom": {"Hf1": [4.78, 10.76, 4.33], "Hf2": [4.6, 4.97, 7.13], "Hf3": [8.33, 6.34, 6.22], "Hf4": [5.16, 3.08, 9.85], "Hf5": [0.09, 10.51, 6.63], "Hf6": [8.18, 7.62, 2.85], "Hf7": [7.34, 10.61, 2.22], "Hf8": [6.65, -0.38, 10.93], "Hf9": [1.3, 1.28, 0.93], "Hf10": [2.22, 3.99, 10.44], "Hf11": [4.92, 8.63, 1.07], "Hf12": [3.78, 6.69, 9.64], "Hf13": [10.32, 2.46, 8.62], "Hf14": [0.69, 7.73, 10.58], "Hf15": [10.52, 0.1, 3.29], "Hf16": [7.01, 2.77, 0.82], "Hf17": [1.5, 6.82, 6.31], "Hf18": [8.03, 11.08, 7.68], "Hf19": [4.77, 5.28, 1.6], "Hf20": [4.99, 7.99, 6.64], "N21": [1.23, 8.74, 6.93], "N22": [5.94, 4.15, 11.49], "N23": [5.22, 6.91, -0.14], "N24": [10.38, 5.94, 6.03], "N25": [1.42, 2.44, 9.31], "N26": [2.34, 0.2, 10.92], "N27": [2.92, 3.88, 3.04], "N28": [2.6, 6.42, 4.58], "N29": [2.5, 8.68, 9.62], "N30": [9.64, 3.83, 10.02], "N31": [3.97, 4.68, 9.17], "N32": [8.99, 10.16, 6.06], "N33": [3.35, 6.75, 7.4], "N34": [7.63, 6.15, 10.36], "N35": [4.21, 8.77, 4.86], "N36": [0.73, 7.76, 0.91], "N37": [2.93, 9.2, 0.6], "N38": [7.1, 5.98, 1.68], "N39": [9.95, 5.52, 0.33], "N40": [0.99, 3.45, 0.55], "O41": [4.41, 1.54, 3.95], "O42": [8.0, 5.79, 4.16], "O43": [3.06, 1.56, 1.74], "O44": [8.05, 7.36, 7.91], "O45": [10.43, 0.84, 11.08], "O46": [8.97, 2.98, 0.71], "O47": [1.92, 6.05, 10.22], "O48": [5.91, 6.26, 6.28], "O49": [10.16, 6.56, 9.58], "O50": [6.83, 10.48, 4.31], "O51": [2.95, 5.06, 0.72], "O52": [0.26, 1.72, 2.59], "O53": [1.83, -0.13, 8.32], "O54": [3.73, 4.13, 5.65], "O55": [3.91, 1.2, 8.81], "O56": [6.6, 0.81, 1.16], "O57": [8.64, 1.17, 3.49], "O58": [5.48, 5.11, 3.51], "O59": [5.2, 10.19, 2.43], "O60": [0.64, 0.15, 5.17], "O61": [4.99, 0.52, 6.43], "O62": [2.11, 8.69, 3.16], "O63": [3.95, 9.69, 7.68], "O64": [9.67, 3.47, 4.57], "O65": [7.55, 3.47, 2.97], "O66": [4.72, 9.78, 11.01], "O67": [9.97, 7.06, 2.67], "O68": [0.77, 10.41, 1.72], "O69": [10.16, 0.51, 8.09], "O70": [6.14, -0.03, 8.81], "O71": [5.58, 7.3, 8.75], "O72": [7.81, 8.03, 4.84], "O73": [7.32, 2.53, 5.41], "O74": [7.0, 8.71, 1.55], "O75": [5.14, 3.16, 1.84], "O76": [10.6, 3.35, 6.96], "O77": [6.58, 9.43, 6.66], "O78": [10.43, 9.32, 10.37], "O79": [1.26, 4.31, 5.27], "O80": [3.6, 2.69, 10.92], "O81": [8.03, 4.54, 6.93], "O82": [9.02, 9.62, 2.91], "O83": [6.49, 1.7, 10.66], "O84": [7.12, 8.82, 10.09], "O85": [5.87, 3.34, 7.69], "O86": [8.47, -0.17, 9.84], "O87": [0.91, 5.44, 2.44], "O88": [8.6, 10.68, 0.28], "O89": [8.11, 2.01, 7.83], "Si90": [10.18, 3.81, 0.02], "Si91": [-0.07, 6.49, 1.67], "Si92": [9.51, 10.56, 10.77], "Si93": [2.67, 4.69, 4.55], "Si94": [1.86, 4.35, 1.74], "Si95": [8.36, 2.63, 4.15], "Si96": [4.78, 0.11, 7.95], "Si97": [7.03, 5.05, 3.13], "Si98": [7.62, 9.53, 5.4], "Si99": [3.04, 9.82, 10.88], "Si100": [2.33, 9.36, 8.07], "Si101": [9.25, 5.5, 10.38], "Si102": [1.62, 9.0, 1.64], "Si103": [3.32, 7.76, 3.81], "Si104": [7.16, 7.45, 9.27], "Si105": [10.62, 4.28, 5.64], "Si106": [7.31, 3.11, 6.94], "Si107": [6.72, 6.01, -0.08], "Si108": [2.34, 1.04, 9.47], "Si109": [3.94, 2.45, 2.72], "Se110": [4.19, 7.27, 2.45]}}, "gap_in_hse06_ev": 4.31, "gap_in_r2scan_ev": 3.32, "levels": [{"charges": "+2/+1", "above_valence_edge_in_hse06_ev": 1.73, "below_conduction_edge_in_hse06_ev": 2.58, "above_valence_edge_in_r2scan_ev": 0.97}, {"charges": "+1/0", "above_valence_edge_in_hse06_ev": 0.89, "below_conduction_edge_in_hse06_ev": 3.42, "above_valence_edge_in_r2scan_ev": 0.31}, {"charges": "0/−1", "above_valence_edge_in_hse06_ev": 3.67, "below_conduction_edge_in_hse06_ev": 0.64, "above_valence_edge_in_r2scan_ev": 2.97, "notes_on_hse06": ["Here a carrier lies mainly on the film's atoms beyond the defect's first neighbours at charge −1, in a trap that the film has anyway or that the defect made."]}, {"charges": "+2/0", "above_valence_edge_in_hse06_ev": 1.31, "below_conduction_edge_in_hse06_ev": 3.0, "above_valence_edge_in_r2scan_ev": 0.64}], "vertical_levels": [{"from_charge": "+2", "to_charge": "+1", "above_valence_edge_in_hse06_ev": 3.62, "below_conduction_edge_in_hse06_ev": 0.69}, {"from_charge": "+1", "to_charge": "+2", "above_valence_edge_in_hse06_ev": -0.01, "below_conduction_edge_in_hse06_ev": 4.32, "notes_on_hse06": ["Here it lies within the valence band."]}, {"from_charge": "+1", "to_charge": "0", "above_valence_edge_in_hse06_ev": 2.75, "below_conduction_edge_in_hse06_ev": 1.56}, {"from_charge": "0", "to_charge": "+1", "above_valence_edge_in_hse06_ev": -0.19, "below_conduction_edge_in_hse06_ev": 4.5, "notes_on_hse06": ["Here it lies within the valence band."]}], "u_by_charge_in_hse06_ev": {"+1": -0.84}, "states_in_hse06": [{"charge": "+2", "unpaired_electrons": 0, "carriers": "on or beside the defect", "lowest_of_the_charges_tried_at_fermi_levels": "below 1.31 eV", "formation_energy_in_r2scan_ev": 4.27, "correction_included_in_hse06_ev": 0.79, "bonds_of_the_added_Se": "O at 1.92, Si at 2.33, Hf at 2.84, Hf at 3.21 Å", "new_bonds_between_anions": ["O58–Se110 at 1.91 Å"], "unpaired_electrons_tried_in_either_method": [0, 2], "starts": {"HSE06": 1, "r²SCAN": 16}, "largest_force_ev_per_angstrom": 0.023, "relaxed_positions_of_atoms_that_moved_over_0.15_angstrom": {"Hf10": [2.09, 4.06, 10.44], "Hf17": [1.39, 6.77, 6.57], "Hf19": [4.59, 4.76, 1.0], "Hf20": [5.03, 7.98, 6.79], "N22": [6.09, 4.09, 11.5], "N23": [5.21, 6.76, -0.01], "N28": [2.31, 6.42, 4.75], "N35": [4.03, 8.86, 5.04], "N38": [7.53, 6.09, 1.54], "O42": [7.84, 5.83, 4.11], "O47": [1.84, 6.05, 10.04], "O51": [2.7, 5.32, 0.71], "O58": [5.44, 5.32, 2.91], "O74": [7.06, 8.83, 1.43], "O75": [5.18, 2.99, 1.9], "O79": [1.18, 4.08, 5.15], "O80": [3.67, 3.08, 11.23], "Si97": [7.14, 5.14, 2.86], "Si103": [3.03, 7.81, 4.17], "Se110": [5.13, 7.14, 3.44]}}, {"charge": "+1", "unpaired_electrons": 1, "carriers": "on or beside the defect", "formation_energy_in_r2scan_ev": 5.24, "correction_included_in_hse06_ev": 0.26, "bonds_of_the_added_Se": "Si at 2.26, Hf at 2.63, Hf at 3.25 Å", "atoms_with_most_spin": [{"atom": "Se110", "spin": 0.5}, {"atom": "O58", "spin": 0.26, "from_the_added_atom_angstrom": 2.3, "bonds": "Si at 1.63, Hf at 2.07 Å"}], "unpaired_electrons_tried_in_either_method": [1], "starts": {"HSE06": 2, "r²SCAN": 13}, "largest_force_ev_per_angstrom": 0.017, "relaxed_positions_of_atoms_that_moved_over_0.15_angstrom": {"Hf7": [7.24, 10.64, 2.35], "Hf16": [7.11, 2.63, 0.81], "Hf17": [1.41, 6.79, 6.54], "Hf19": [4.63, 4.75, 1.13], "N22": [6.08, 4.08, 11.53], "N28": [2.35, 6.46, 4.73], "N35": [3.91, 8.96, 5.16], "N38": [7.46, 6.07, 1.55], "O41": [4.29, 1.54, 4.07], "O43": [2.93, 1.48, 1.88], "O45": [10.5, 0.91, 10.9], "O47": [1.86, 6.06, 10.08], "O51": [2.74, 5.3, 0.73], "O52": [0.11, 1.7, 2.5], "O55": [3.96, 1.24, 8.96], "O58": [5.52, 4.94, 2.99], "O74": [7.05, 8.83, 1.43], "O75": [5.14, 2.83, 1.82], "O79": [1.2, 4.13, 5.16], "O80": [3.68, 3.06, 11.24], "O88": [8.72, 10.76, 0.18], "Si97": [7.14, 5.07, 2.88], "Si103": [3.06, 7.88, 4.15], "Se110": [4.98, 7.18, 3.18]}}, {"charge": "0", "unpaired_electrons": 0, "lowest_of_the_charges_tried_at_fermi_levels": "above 1.31 eV and below 3.67 eV", "formation_energy_in_r2scan_ev": 5.54, "bonds_of_the_added_Se": "Si at 2.21, Hf at 2.55, Hf at 2.64, Hf at 3.38 Å", "unpaired_electrons_tried_in_either_method": [0], "starts": {"HSE06": 1, "r²SCAN": 9}, "largest_force_ev_per_angstrom": 0.033, "relaxed_positions_of_atoms_that_moved_over_0.15_angstrom": {"Hf11": [5.04, 8.72, 0.98], "Hf17": [1.41, 6.8, 6.56], "Hf19": [4.82, 4.98, 1.54], "N21": [1.18, 8.73, 7.08], "N28": [2.32, 6.51, 4.75], "N35": [3.89, 9.0, 5.14], "O41": [4.31, 1.56, 4.06], "O43": [2.91, 1.57, 1.9], "O52": [0.11, 1.67, 2.53], "O54": [3.62, 4.28, 5.67], "O58": [5.62, 4.67, 3.44], "O62": [1.95, 8.75, 3.21], "O65": [7.73, 3.38, 2.89], "O75": [5.1, 2.91, 1.78], "O79": [1.17, 4.17, 5.13], "Si97": [7.13, 4.93, 3.07], "Si103": [3.02, 7.94, 4.13], "Se110": [4.76, 7.18, 3.0]}}, {"charge": "−1", "unpaired_electrons": 1, "carriers": "some trapped elsewhere in the film", "lowest_of_the_charges_tried_at_fermi_levels": "above 3.67 eV", "formation_energy_in_r2scan_ev": 8.51, "correction_included_in_hse06_ev": 0.0, "bonds_of_the_added_Se": "Si at 2.19, Hf at 2.61, Hf at 2.62 Å", "atoms_with_most_spin": [{"atom": "Hf11", "spin": 0.27, "from_the_added_atom_angstrom": 2.6, "bonds": "O at 2.12, O at 2.12, O at 2.16, N at 2.17, N at 2.19, Se at 2.62 Å"}, {"atom": "Hf8", "spin": 0.25, "from_the_added_atom_angstrom": 5.7, "bonds": "O at 2.06, O at 2.10, O at 2.13, O at 2.14, O at 2.15, O at 2.27, O at 2.30 Å"}, {"atom": "Hf7", "spin": 0.12, "from_the_added_atom_angstrom": 4.2, "bonds": "O at 2.01, O at 2.04, O at 2.10, O at 2.14, O at 2.24, O at 2.24, O at 2.33 Å"}], "other_minima": [{"uncorrected_energy_over_this_in_hse06_ev": 0.14, "unpaired_electrons": 1}], "unpaired_electrons_tried_in_either_method": [1], "starts": {"HSE06": 3, "r²SCAN": 11}, "largest_force_ev_per_angstrom": 0.034, "relaxed_positions_of_atoms_that_moved_over_0.15_angstrom": {"Hf11": [5.17, 8.86, 0.83], "Hf17": [1.43, 6.81, 6.51], "Hf19": [4.84, 5.03, 1.54], "N28": [2.38, 6.52, 4.71], "N35": [3.95, 9.0, 5.1], "N38": [7.16, 5.81, 1.65], "O54": [3.62, 4.27, 5.67], "O56": [6.78, 0.89, 1.18], "O58": [5.57, 4.7, 3.48], "O65": [7.68, 3.35, 2.93], "O66": [4.65, 9.9, 10.84], "O72": [7.92, 7.97, 4.93], "O74": [7.13, 8.57, 1.6], "O75": [5.13, 2.97, 1.76], "O79": [1.18, 4.21, 5.1], "Si97": [7.09, 4.9, 3.12], "Si103": [3.1, 7.93, 4.08], "Se110": [4.81, 7.27, 2.88]}}]}